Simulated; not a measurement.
{"formula": "CoPd3", "space_group": "P4/mmm", "property": "Bader charges", "method": {"name": "r²SCAN, with Bader's analysis of the density", "program": "our DFT code", "known_error": "In our tests on over 100 crystals, our DFT code's and VASP's mean charges of an element differed by 0.01 e in the median, and by about 0.3 e at most, in perchlorates, where our DFT code's match a calculation with all the electrons."}, "notes": ["Sites are numbered by element in the order of the structure's list, and are given only where an element's atoms differ by 0.05 e or more.", "A Bader charge is not an oxidation state: in a salt it's usually smaller, and in an alloy it also counts how the atoms share the space.", "Our own script averages the atoms' charges, and gives any maximum of the density on a bond between two like atoms of a non-metal or metalloid to those atoms.", "Electrons between the atoms, as in an electride, count as an atom's unless the density has a maximum there.", "The remaining notes are on the crystal's structure and ground state.", "r²SCAN puts the magnetic metals Cr, Fe and Co too low in energy beside many of their compounds, so one that has been made can seem unstable, most of all where that element is among its competing phases.", "r²SCAN can give a metal moments that are too large, or that the real one lacks, and can choose the wrong order."], "caution": "The crystal's structure or ground state is in some doubt; see the notes after the results.", "structure": {"cell": {"a": 2.708, "c": 7.674}, "sites": [["Co", "1a", 0, 0, 0], ["Pd", "1b", 0, 0, 0.5], ["Pd", "2h", 0.5, 0.5, 0.2317]], "relaxed_in": "r²SCAN", "starting_structure": "a calculated one from the Alexandria database"}, "values": {"mean_charges_e": {"Co": 0.49, "Pd": -0.16}, "charges_of_unlike_sites_e": {"Pd1": -0.06, "Pd2": -0.22}, "mean_basin_volumes_Å3": {"Co": 10.6, "Pd": 15.2}}, "ground_state": {"method": "r²SCAN", "program": "our DFT code", "energy_above_hull_meV_per_atom": 4, "magnetic_order": "ferromagnetic", "kind_of_order_is_decided_in_this_method": false}, "notes_on_the_results": {"notes": ["The remaining notes are on the crystal's structure and ground state.", "The magnetic order is undecided, since the lowest states are too close to rank with confidence."]}, "run_times": {"this_property": ["Our DFT code, r²SCAN single point with Bader charges (4 atoms, 3,468 k-points, spin-polarised): 84 s on 4 vCPUs (AMD EPYC)."]}}